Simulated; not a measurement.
{"formula": "PtAg3", "space_group": "Pm-3m", "property": "surface energy and work function", "of": {"face": "(1 1 1)", "termination": "PtAg3, with PtAg3 at 2.34 Å beneath it as cut"}, "method": {"name": "r²SCAN on a slab", "program": "dft", "known_error": "In our r²SCAN tests, work functions were 0.2 eV too low on average and up to 0.7 (37 faces of 16 crystals), and five elements' mean surface energies within 21% of measurement; compounds' are untested."}, "notes": ["The surface stress is rough: in our test on one face of a metal, it went from 0.8 to 1.9 N/m with the mesh and the thickness.", "The cut breaks 21.1 Ag–Ag (2.86 Å) and 21.1 Pt–Ag (2.86 Å) bonds per nm², for the two new faces together.", "The slab is bare and stoichiometric. A learned potential (PET-OMat) chose its cut and starting positions, from which r²SCAN relaxed it. A reconstruction may have been missed, and no other thickness was tried.", "The values leave out spin–orbit coupling."], "caution": "The crystal's structure or ground state is in some doubt; see the notes after the results.", "structure": {"cell": {"a": 4.051}, "sites": [["Pt", "1a", 0, 0, 0], ["Ag", "3c", 0, 0.5, 0.5]], "relaxed_in": "r²SCAN", "starting_structure": "a calculated one from the Materials Project", "slab": {"atoms": 28, "thickness_A": 16.4, "surface_cell": {"a": 5.73, "b": 5.73, "gamma": 60.0}}}, "values": {"surface_energy_J_per_m2": 1.08, "work_function_eV": 4.68, "tensile_surface_stress_averaged_over_directions_N_per_m": 1.7, "outer_atoms_move_out_from_slab_middle_A": {"Pt": -0.1, "Ag": 0.03}}, "ground_state": {"method": "r²SCAN", "program": "dft", "energy_above_hull_meV_per_atom": 27, "magnetic_order": "none"}, "notes_on_the_results": {"notes": ["The remaining notes are on the crystal's structure and ground state.", "Learned potentials relaxed some other structures of this formula and put them higher, and DFT didn't calculate them, so one may still be lower."]}, "run_times": {"this_property": ["The learned potential PET-OMat, first guess at the structure, which DFT may not use (4 atoms): 8 s on 4 vCPUs (Intel Xeon).", "The learned potential PET-OMat, screening and relaxations of candidate slabs, 3 runs (at most 112 atoms): from 20 s (1 face) to 56 s (8 faces) on 16 vCPUs (Intel Xeon), summing to 1.7 min.", "r²SCAN relaxation in a fixed cell, 4 runs (cell with vacuum): from 54 s (16 atoms, 81 k-points, 3 steps) to 3.4 min (20 atoms, 63 k-points, 4 steps) on 16 vCPUs (AMD EPYC), summing to 8.0 min.", "r²SCAN single point, 3 runs (cell with vacuum): from 23 s (28 atoms, 100 k-points) to 2.0 min (40 atoms, 70 k-points) on 16 vCPUs (AMD EPYC), summing to 3.9 min.", "r²SCAN single point, 5 runs: from 14 s (4 atoms, 3,136 k-points) to 82 s (8 atoms, 1,610 k-points) on 4 vCPUs (AMD EPYC), summing to 3.9 min.", "Together these used 3.9 vCPU-hours.", "These runs were for 4 cuts of its faces together."]}}